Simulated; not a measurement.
{"material": "amorphous SiO₂/largely crystalline HfO₂ with an oxide layer of 75% Y and 25% Ga", "family": "dipole layers between amorphous silica and largely crystalline hafnia", "design": {"dopant": "Ga", "codopant": "Y", "share": 75}, "added_cations_1e14_per_cm2": {"Ga": 1.81, "Y": 5.44}, "method": "Learned potentials made this structure. NEP89 quenched the two films, and PET-MAD relaxed them, and then, with every mass set to 25 u, melted the middle of the stack at 5000 K, held it at 3200 K for 4.5 ps, cooled it to 1400 K in 9 ps and then to 100 K, and relaxed it. r²SCAN at 500 eV (PAW, Γ point, dipole correction) then relaxed it for up to 12 steps, towards 0.12 eV/Å. Atoms tagged 0 stayed where the potentials put them, and those tagged 2 moved as one body. The undoped stacks' and crystalline oxides' values were calculated beforehand in the DFT code, with the same PAW files. A threshold shift is the vacuum step of a blank, which is the same stack with a layer of HfO₂, less this stack's.", "check_against_measurements": "This method missed its check: for six elements, differences between mean shifts were 0.32 V off, where 0.25 was allowed and predicting no change gives 0.44. That supports a large change's direction, and not its size. The other quantities are unchecked. No measured shift was compared for Ga. Measured with Y alone, in other stacks: −0.14 V for 0.1 nm of its oxide, and −0.22 V for 0.7 nm (Zheng et al., IEEE Transactions on Electron Devices, 2022).", "limits": "There is no silicon channel, gate metal or fixed charge, and the layer was put at the interface by hand. The potentials have no explicit long-range electrostatics. PET-MAD's energies favour large dipoles more than r²SCAN's do, so it probably exaggerates differences between layers. The slab's free faces can set its gap. The melt's height is fixed by an assumed volume for each oxide, which the added thickness mostly repeats.", "note": "This is one small glass. Its step scatters from glass to glass by 0.6 to 1.2 V, depending on the layer, so only the mean of many is a prediction. A state's shares are as the DFT code divides it among the atoms, and another division would give other shares.", "zero_of_the_shifts": "The blank only adds HfO₂ to HfO₂, which should shift nothing, yet its vacuum step lies 0.26 ± 0.05 V from that of the stack with no layer, for an unknown cause. So the zero of these shifts is unsure by about that much, and those from the blank were mostly more negative than the measured ones. This layer's mean shift is negative from the blank and positive from the stack with no layer, so the calculation doesn't show which way it moves a threshold.", "threshold_shift_of_all_cells_V": {"mean": -0.229, "standard_error": 0.067, "cells": 128, "mean_from_the_stack_with_no_layer": 0.036}, "r2SCAN": {"vacuum_step_hafnia_less_silica_eV": -0.421, "slab_gap_eV": 4.005, "highest_filled_state_shares": {"O": 0.96, "Si": 0.0, "Hf": 0.04, "Y": 0.0, "Ga": 0.0}, "lowest_empty_state_shares": {"O": 0.59, "Si": 0.1, "Hf": 0.09, "Y": 0.03, "Ga": 0.19}, "threshold_shift_V": -1.167, "largest_force_left_eV_per_angstrom": 0.087, "dopants": {"Ga": {"effective_coordination_number": 4.22, "oxygen_bond_angstrom": 1.889, "share_of_its_oxygens_on_Si": 0.5, "share_of_its_oxygens_on_Hf": 0.38}, "Y": {"effective_coordination_number": 5.5, "oxygen_bond_angstrom": 2.289, "share_of_its_oxygens_on_Si": 0.31, "share_of_its_oxygens_on_Hf": 0.69}}, "Si_O_Si_bridges": 43, "oxygens_on_one_Si": 10, "O_O_bonds": 0}, "structure_from_the_learned_potentials": {"cell_angstrom": [10.5, 10.5, 29.0], "elements": "O Si O O Si O O O O O O O Si Si O O Si Si O O Si O O O O O O Si Si O Si Si O Si Si Si O Si O O O Si Si O O O O O Si Si O O Si Si O O O O O O Si O O O O Si O O O O Si O O O O Hf O O Hf O O O O O O O Hf O O O O O O Hf O O O O Hf O O O Hf Hf O O Hf Hf O O O O O O O O Hf O Hf O Hf Hf O Hf O Hf O Hf O Hf Hf O Hf O O Hf O Hf Hf O O Hf O Hf O O O O O O Y O O O O Y Ga Y O O Y Y Ga Y", "tags": "11101010001001110000010010011111101100010101111100010010000101001011001012222211221111222121212211221211112221111112122212222121211121212221121111111111111111111111", "positions_angstrom": [[2.331, 5.516, 9.973], [4.518, 8.153, 12.048], [10.341, 1.641, 10.744], [10.174, 3.996, 5.246], [6.265, 1.774, 11.934], [6.128, 1.006, 5.724], [5.88, 1.39, 10.395], [4.032, 7.667, 8.347], [0.287, 7.834, 7.561], [8.171, 8.088, 7.911], [6.345, 0.535, 12.962], [9.475, 1.37, 5.637], [5.433, 10.312, 6.618], [2.951, 4.126, 9.502], [9.846, 8.677, 9.911], [7.9, 2.312, 11.773], [9.619, 8.668, 8.311], [2.504, 10.096, 6.879], [2.319, 4.42, 5.624], [2.261, 8.677, 6.077], [0.765, 8.012, 6.017], [7.104, 6.964, 10.053], [1.303, 0.606, 6.506], [10.314, 9.224, 5.406], [8.721, 7.754, 12.118], [5.412, 8.695, 6.3], [7.575, 3.194, 5.548], [2.166, 6.654, 11.106], [6.476, 0.147, 14.54], [4.068, 3.59, 10.534], [7.375, 6.866, 11.661], [8.806, 1.218, 10.811], [9.944, 4.157, 9.887], [4.936, 7.294, 7.043], [3.74, 2.976, 12.042], [0.404, 3.168, 10.706], [6.409, 2.52, 7.85], [6.594, 1.3, 8.911], [6.242, 6.45, 7.49], [1.744, 3.049, 9.826], [8.523, 5.543, 8.469], [9.624, 8.973, 11.484], [10.264, 0.127, 6.29], [8.151, 1.223, 9.353], [0.929, 6.445, 12.063], [3.956, 9.022, 13.331], [7.713, 5.361, 12.149], [6.047, 7.602, 12.278], [9.132, 2.937, 5.954], [0.816, 5.0, 5.878], [6.099, 10.469, 8.101], [2.022, 7.994, 10.175], [6.217, 2.586, 6.225], [9.75, 4.507, 8.343], [0.386, 9.203, 12.478], [9.269, 3.171, 7.558], [0.504, 5.069, 7.476], [4.152, 6.164, 6.166], [0.719, 6.55, 5.314], [4.311, 9.019, 10.628], [3.755, 4.588, 6.397], [3.579, 6.83, 11.913], [2.544, 9.824, 8.472], [3.454, 4.271, 7.961], [8.685, 10.316, 11.571], [7.463, 6.754, 8.483], [3.138, 1.474, 12.114], [5.325, 2.898, 12.576], [3.888, 0.28, 6.477], [4.923, 3.544, 5.898], [3.262, 8.664, 9.393], [9.679, 10.195, 7.753], [10.105, 9.505, 15.396], [2.771, 2.491, 21.734], [0.046, 2.483, 21.929], [4.176, 7.733, 22.224], [2.804, 0.734, 23.685], [8.055, 0.735, 23.686], [10.18, 2.727, 18.666], [1.548, 7.501, 19.658], [0.039, 5.98, 21.933], [8.049, 4.234, 23.7], [3.715, 0.503, 20.055], [9.569, 1.062, 19.981], [3.977, 2.12, 17.368], [2.01, 7.548, 15.38], [9.422, 4.23, 22.225], [2.8, 4.232, 23.695], [0.365, 0.728, 23.744], [5.848, 7.531, 16.795], [2.763, 5.977, 21.737], [8.165, 2.589, 18.127], [8.013, 5.978, 21.739], [5.933, 5.729, 17.675], [8.022, 2.494, 21.739], [0.046, 9.478, 21.926], [0.168, 7.202, 17.262], [8.161, 6.194, 17.639], [1.513, 2.482, 23.317], [8.052, 7.731, 23.69], [3.865, 4.203, 20.137], [5.611, 7.738, 23.754], [10.002, 6.153, 18.88], [2.181, 1.761, 16.588], [5.771, 2.187, 19.116], [9.356, 4.163, 19.94], [4.176, 4.234, 22.224], [6.764, 2.486, 23.321], [5.292, 9.482, 21.933], [0.046, 3.696, 12.236], [8.405, 9.638, 17.854], [10.11, 4.356, 17.26], [3.128, 8.997, 17.554], [7.69, 1.015, 15.251], [0.843, 9.779, 18.552], [0.361, 7.731, 23.749], [1.223, 8.895, 16.67], [5.615, 0.734, 23.747], [9.427, 7.729, 22.222], [5.608, 4.234, 23.753], [9.517, 9.638, 19.375], [4.181, 0.736, 22.221], [2.8, 7.731, 23.692], [6.759, 5.983, 23.325], [5.297, 2.486, 21.932], [7.294, 3.242, 19.821], [5.289, 5.986, 21.938], [2.72, 9.148, 19.563], [2.77, 9.481, 21.736], [2.957, 5.999, 19.623], [8.685, 4.859, 15.92], [6.664, 9.081, 14.791], [1.512, 9.478, 23.317], [9.375, 7.705, 20.021], [8.022, 9.481, 21.737], [3.675, 2.351, 19.389], [0.358, 4.23, 23.751], [9.432, 0.73, 22.219], [6.762, 9.483, 23.319], [4.075, 7.718, 20.051], [1.723, 2.279, 18.582], [1.508, 5.978, 23.321], [6.451, 4.916, 19.402], [9.721, 0.969, 15.19], [6.62, 4.311, 16.415], [2.257, 10.483, 15.529], [3.849, 5.702, 17.748], [8.733, 6.576, 14.961], [5.208, 0.533, 15.494], [2.182, 3.416, 15.616], [1.722, 5.429, 16.551], [1.303, 5.119, 18.833], [0.017, 1.606, 16.831], [0.667, 1.694, 14.026], [8.702, 3.445, 14.448], [7.965, 8.138, 16.355], [1.242, 3.613, 13.87], [6.2, 2.107, 16.922], [2.762, 3.935, 12.878], [0.45, 5.115, 14.699], [2.129, 0.0, 13.204], [0.134, 7.146, 13.873], [8.701, 3.958, 12.708], [4.401, 8.825, 15.668]]}, "structure_after_r2SCAN": {"cell_angstrom": [10.5, 10.5, 29.0], "elements": "O Si O O Si O O O O O O O Si Si O O Si Si O O Si O O O O O O Si Si O Si Si O Si Si Si O Si O O O Si Si O O O O O Si Si O O Si Si O O O O O O Si O O O O Si O O O O Si O O O O Hf O O Hf O O O O O O O Hf O O O O O O Hf O O O O Hf O O O Hf Hf O O Hf Hf O O O O O O O O Hf O Hf O Hf Hf O Hf O Hf O Hf O Hf Hf O Hf O O Hf O Hf Hf O O Hf O Hf O O O O O O Y O O O O Y Ga Y O O Y Y Ga Y", "tags": "11101010001001110000010010011111101100010101111100010010000101001011001012222211221111222121212211221211112221111112122212222121211121212221121111111111111111111111", "positions_angstrom": [[2.31, 5.508, 9.914], [4.535, 8.112, 11.979], [10.359, 1.612, 10.653], [10.174, 3.996, 5.246], [6.282, 1.809, 11.872], [6.128, 1.006, 5.724], [5.853, 1.456, 10.347], [4.032, 7.667, 8.347], [0.287, 7.834, 7.561], [8.171, 8.088, 7.911], [6.329, 0.509, 12.802], [9.475, 1.37, 5.637], [5.433, 10.312, 6.618], [2.972, 4.127, 9.49], [9.848, 8.673, 9.895], [7.925, 2.314, 11.706], [9.619, 8.668, 8.311], [2.504, 10.096, 6.879], [2.319, 4.42, 5.624], [2.261, 8.677, 6.077], [0.765, 8.012, 6.017], [7.092, 6.962, 10.037], [1.303, 0.606, 6.506], [10.314, 9.224, 5.406], [8.715, 7.751, 12.071], [5.412, 8.695, 6.3], [7.575, 3.194, 5.548], [2.154, 6.638, 11.048], [6.55, 0.085, 14.357], [4.135, 3.644, 10.483], [7.388, 6.839, 11.636], [8.824, 1.2, 10.78], [9.975, 4.137, 9.864], [4.936, 7.294, 7.043], [3.806, 3.013, 11.979], [0.44, 3.13, 10.644], [6.409, 2.52, 7.85], [6.594, 1.3, 8.911], [6.242, 6.45, 7.49], [1.797, 3.014, 9.799], [8.523, 5.543, 8.469], [9.632, 8.962, 11.461], [10.264, 0.127, 6.29], [8.144, 1.162, 9.337], [0.895, 6.421, 11.965], [3.998, 9.007, 13.23], [7.74, 5.325, 12.08], [6.038, 7.525, 12.243], [9.132, 2.937, 5.954], [0.816, 5.0, 5.878], [6.099, 10.469, 8.101], [2.023, 7.997, 10.146], [6.217, 2.586, 6.225], [9.75, 4.507, 8.343], [0.431, 9.169, 12.39], [9.269, 3.171, 7.558], [0.504, 5.069, 7.476], [4.152, 6.164, 6.166], [0.719, 6.55, 5.314], [4.335, 9.009, 10.583], [3.755, 4.588, 6.397], [3.574, 6.808, 11.838], [2.544, 9.824, 8.472], [3.454, 4.271, 7.961], [8.731, 10.324, 11.585], [7.463, 6.754, 8.483], [3.238, 1.503, 12.032], [5.38, 2.946, 12.546], [3.888, 0.28, 6.477], [4.923, 3.544, 5.898], [3.264, 8.663, 9.377], [9.679, 10.195, 7.753], [10.191, 9.548, 15.189], [2.931, 2.597, 21.387], [0.205, 2.589, 21.582], [4.335, 7.838, 21.877], [2.963, 0.84, 23.338], [8.215, 0.84, 23.339], [10.331, 2.788, 18.377], [1.677, 7.596, 19.326], [0.199, 6.085, 21.586], [8.209, 4.339, 23.353], [3.866, 0.597, 19.719], [9.649, 1.174, 19.657], [4.098, 2.221, 17.056], [2.117, 7.551, 15.186], [9.582, 4.336, 21.878], [2.959, 4.337, 23.348], [0.524, 0.834, 23.397], [5.991, 7.561, 16.601], [2.922, 6.083, 21.39], [8.299, 2.7, 17.756], [8.172, 6.083, 21.392], [6.035, 5.746, 17.412], [8.182, 2.599, 21.392], [0.206, 9.583, 21.578], [0.194, 7.248, 16.958], [8.266, 6.177, 17.405], [1.673, 2.588, 22.97], [8.212, 7.836, 23.343], [4.013, 4.31, 19.789], [5.77, 7.843, 23.407], [10.115, 6.202, 18.624], [2.298, 1.77, 16.345], [5.913, 2.224, 18.798], [9.49, 4.249, 19.631], [4.335, 4.34, 21.877], [6.924, 2.591, 22.974], [5.452, 9.588, 21.586], [0.088, 3.668, 12.154], [8.463, 9.746, 17.57], [10.265, 4.415, 17.031], [3.223, 9.085, 17.287], [7.751, 0.997, 15.009], [0.912, 9.858, 18.278], [0.52, 7.837, 23.402], [1.302, 8.928, 16.44], [5.775, 0.84, 23.4], [9.587, 7.834, 21.874], [5.768, 4.339, 23.406], [9.564, 9.732, 19.088], [4.341, 0.841, 21.874], [2.96, 7.836, 23.345], [6.919, 6.088, 22.978], [5.456, 2.592, 21.584], [7.442, 3.274, 19.489], [5.448, 6.091, 21.591], [2.825, 9.257, 19.27], [2.93, 9.587, 21.389], [3.095, 6.109, 19.302], [8.78, 4.85, 15.749], [6.799, 9.033, 14.555], [1.672, 9.584, 22.97], [9.498, 7.802, 19.693], [8.182, 9.587, 21.39], [3.819, 2.448, 19.076], [0.518, 4.335, 23.404], [9.592, 0.836, 21.872], [6.922, 9.588, 22.972], [4.205, 7.833, 19.714], [1.861, 2.332, 18.314], [1.668, 6.083, 22.974], [6.574, 4.935, 19.128], [9.778, 1.016, 14.975], [6.683, 4.351, 16.133], [2.334, 10.5, 15.299], [3.953, 5.775, 17.412], [8.758, 6.539, 14.747], [5.298, 0.456, 15.327], [2.254, 3.436, 15.406], [1.838, 5.464, 16.316], [1.441, 5.21, 18.563], [0.126, 1.653, 16.584], [0.749, 1.682, 13.82], [8.817, 3.339, 14.342], [8.089, 8.142, 16.144], [1.288, 3.617, 13.73], [6.312, 2.13, 16.622], [2.8, 3.986, 12.748], [0.472, 5.113, 14.527], [2.197, -0.013, 13.043], [0.181, 7.167, 13.789], [8.762, 3.955, 12.636], [4.488, 8.772, 15.498]]}, "run_times": ["melt and quench of 2 cells with the learned potential PET-MAD, 64 runs (164 atoms): 2,831 to 5,038 s each on 4 vCPUs (AMD EPYC, Intel Xeon).", "r²SCAN relaxation, 128 runs (164 atoms): 103 to 878 s each on 16 vCPUs (AMD EPYC, Intel Xeon).", "HSE06 single point, 4 runs (164 atoms): 434 to 702 s each on 16 vCPUs (AMD EPYC, Intel Xeon)."]}